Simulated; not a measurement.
{"formula": "La6CoRh2Au", "space_group": "R3", "property": "Mössbauer parameters", "of": {"nucleus": "197Au"}, "method": {"name": "r²SCAN", "program": "dft", "known_error": "Those of linear gold(I) were 11 to 38% too small, and those of square-planar gold(III) up to 1.9 mm/s off, most of all where the measured one is near zero."}, "notes": ["Spin–orbit coupling is left out, which can move the gradients at and beside Au. In our tests it moved some heavy elements' by next to nothing, and Bi's in Bi₂Se₃ by over half.", "The line was fitted to shifts from −1.47 to +2.45 mm/s, so one outside that range may be further off.", "The remaining notes are on the crystal's structure and ground state.", "r²SCAN puts the magnetic metals Cr, Fe and Co too low in energy beside many of their compounds, so one that has been made can seem unstable, most of all where that element is among its competing phases."], "values": {"sites": {"Au": {"isomer_shift_mm_per_s": null, "quadrupole_splitting_mm_per_s": -1.73, "Vzz_1e21_V_per_m2": -16.3, "asymmetry": 0, "Vzz_axis": "along c (towards a neighbouring Rh)"}}}, "structure": {"cell": {"a": 7.183, "c": 19.945}, "sites": [["La", "9b", 0.0022, 0.6518, 0], ["La", "9b", 0.0065, 0.364, 0.1743], ["Co", "3a", 0, 0, 0.5944], ["Rh", "3a", 0, 0, 0.2427], ["Rh", "3a", 0, 0, 0.7499], ["Au", "3a", 0, 0, 0.0925]], "relaxed_in": "r²SCAN", "starting_structure": "a calculated one from the Alexandria database"}, "ground_state": {"method": "r²SCAN", "program": "dft", "energy_above_hull_meV_per_atom": 102, "magnetic_order": "none"}, "notes_on_the_results": {"notes": ["The parameters are for atoms at rest. Velocities are for the γ ray of 77.3 keV. The splitting has the sign of eQVzz, for the ground level's tabulated quadrupole moment Q of +547 mb (Stone, IAEA, INDC(NDS)-0833, 2021).", "At Au the isomer shift comes out as +8.61 mm/s.", "By Löwdin's projections in the DFT code, Au's d orbitals hold 9.57 electrons, and dxy + dx²−y² − (dxz + dyz)/2 − dz² is 0.00, with z along the axis of Vzz. These counts move charge from anions to cations, so they compare only between sites with like neighbours, and to about 0.03 electron. A positive imbalance makes Vzz more positive, but uneven p orbitals, which aren't counted, often outweigh it.", "The isomer shift is against a source in Pt, from the density at the nucleus by a straight line that is fitted to the measured shifts of 12 sites. It misses those by nearly a fifth of their range, so the shift isn't given as a value."]}, "run_times": {"this_property": ["r²SCAN single point with electric field gradients (10 atoms, 12×12×12 k-mesh): 2.0 min on 16 vCPUs (Intel Xeon).", "r²SCAN single point with electric field gradients on a coarser k-mesh as a check (10 atoms, 9×9×9 k-mesh): 5.2 min on 4 vCPUs (Intel Xeon).", "r²SCAN single point (10 atoms, 7×7×7 k-mesh): 31 s on 16 vCPUs (AMD EPYC).", "Together these used 61 vCPU-minutes."]}}